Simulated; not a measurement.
{"formula": "CeNiC2", "space_group": "Amm2", "property": "relaxed structure and ground state", "method": {"name": "vdW-DF2", "program": "VASP 6.6.1", "in_general": "The crystal is relaxed with density functional theory in VASP, a plane-wave PAW code, using vdW-DF2, a nonlocal van der Waals functional, with spin. DFT starts from a learned potential's guess (PET-MAD or PET-OMat) where that lies near the starting structure, and from the starting structure too where the guess goes far. A few collinear magnetic orders are tried wherever a moment survives, and the relaxation keeps the starting symmetry unless such an order lowers it. All this is at 0 K, for perfectly ordered crystals, without zero-point energy, spin–orbit coupling or a Hubbard U. VASP gives the energies, forces and stresses, and our own optimiser moves the atoms and the cell, with the stress corrected for the finite cutoff.", "caveats": ["A partly filled f shell can have several states, which VASP didn't search, so this one may not be the lowest. We haven't tested this functional against measurements on such crystals."]}, "notes": ["Ce's 4f electrons are in the valence. Functionals often place such levels poorly, and we haven't tested vdW-DF2 on them.", "A partly filled f shell can have several states, which VASP didn't search, so this one may not be the lowest. We haven't tested this functional against measurements on such crystals."], "caution": "Some of these results are doubtful; see the notes after them.", "values": {"volume_Å3_per_atom": 14.49, "density_g_per_cm3": 6.38, "formation_energy_eV_per_atom": -0.268, "band_gap_eV": 0.0, "magnetic_order": "ferromagnetic", "net_spin_moment_μB_per_formula_unit": 1.09, "largest_atomic_spin_moment_μB": 0.91}, "structure": {"cell": {"a": 3.975, "b": 4.628, "c": 6.302}, "sites": [["Ce", "2a", 0, 0, 0], ["Ni", "2b", 0.5, 0, 0.3861], ["C", "4e", 0.5, 0.1464, 0.6979]], "relaxed_in": "vdW-DF2", "starting_structure": "a calculated one from the Materials Project", "before_relaxation": {"space_group": "Amm2", "cell": {"a": 3.863, "b": 4.509, "c": 6.059}, "sites": [["Ce", "2a", 0, 0, 0], ["Ni", "2b", 0.5, 0, 0.3945], ["C", "4e", 0.5, 0.1526, 0.7037]]}}, "notes_on_the_results": {"notes": ["Relaxed CeNiC₂: space group Amm2, 4 atoms in the primitive cell, 14.49 Å³ per atom, 6.38 g/cm³", "Neighbours: Ce has 8 C (4 at 2.83 and 4 at 2.86 Å) and 6 Ni (4 at 3.13 and 2 at 3.14 Å). Ni has 4 C (2 at 2.02 and 2 at 2.08 Å) and 6 Ce (4 at 3.13 and 2 at 3.14 Å). C has 1 C at 1.36 Å, 2 Ni at 2.02 and 2.08 Å and 4 Ce (2 at 2.83 and 2 at 2.86 Å). The shortest Ce–Ce distance is 3.91 Å and Ni–Ni 3.91 Å.", "Formation energy: −0.268 eV per atom, from fcc Ce (space group Fm-3m), ferromagnetic fcc Ni (space group Fm-3m) and graphite (space group P6_3/mmc).", "Magnetism: undecided, since the states that were compared may fill their orbitals differently. The results here are for the one that ends lowest, which is ferromagnetic, with a net moment of 1.09 μB per formula unit (μ₀M = 0.218 T). The moments within atomic spheres, whose radii are about 0.4 of each atom's shortest bond and so grow with it, are Ce 0.91 μB.", "This is the lowest state found from ten collinear starts (one more did not converge). On the structure relaxed from parallel spins, rougher runs with fewer k-points give the states these energies in meV per Ce, by the share of Ce–Ce pairs that are opposed: all at 3.91 Å, all at 3.97 Å and none at 6.30 Å, −74; 3/4 at 3.91 Å, all at 3.97 Å and half at 6.30 Å, −72; half at 3.91 Å, all at 3.97 Å and all at 6.30 Å, −68; half at 3.91 Å, all at 3.97 Å and none at 6.30 Å, −26; parallel, 0. With each relaxed and with the full k-points, the best other state (none at 3.91 Å, all at 3.97 Å and none at 6.30 Å) lies 10.2 meV per Ce higher. The list leaves out further states, from −17.0 up.", "The rougher runs and the final ones disagree by far more than their k-points explain, so they probably reached different fillings of the orbitals. So the differences from parallel spins in the list aren't couplings of the spins and aren't counted as such, and the order is in doubt.", "Band gap (vdW-DF2): none, so it is a metal. The density of states at the Fermi level, averaged over about 0.1 eV, is 2.17 per eV per atom. Its spin polarisation is 73%, in favour of the majority spin."], "on_the_method": {"caveats": ["The rougher runs and the final ones disagree by far more than their k-points explain, so they probably reached different fillings of the orbitals. So the differences from parallel spins in the list aren't couplings of the spins and aren't counted as such, and the order is in doubt."]}}, "run_times": {"this_calculation": ["VASP, vdW-DF2 single point, 12 runs: from 44 s (4 atoms, 392 k-points, light settings) to 73 min (8 atoms, 400 k-points, spin-polarised) on 16 vCPUs (AMD EPYC), summing to 4.4 h.", "VASP, vdW-DF2 single point, 3 runs (16 atoms, spin-polarised, light settings): from 52 min (96 k-points) to 82 min (128 k-points) on 32 vCPUs, summing to 3.2 h.", "The learned potential PET-OMat, finite-difference Hessian to precondition DFT's relaxation, 6 runs: from 8 s to 15 s (both of those: 4 atoms) on 4 vCPUs (AMD EPYC), summing to 62 s.", "VASP, vdW-DF2 relaxation, 6 runs: from 3.4 min (4 atoms, 384 k-points, 4 steps) to 1.8 h (8 atoms, 192 k-points, spin-polarised, 4 steps) on 16 vCPUs, summing to 5.0 h.", "VASP, vdW-DF2 single point, with its SCF unconverged, 2 runs (16 atoms, 112 k-points, spin-polarised, light settings): 63 to 74 min each on 32 vCPUs.", "VASP, check of an input that wasn't run, unfinished: 1 s on 32 vCPUs (Intel Xeon).", "VASP, vdW-DF2 single point with band energies (4 atoms, 1,944 k-points, bands at 296 k-points, spin-polarised): 7.8 min on 16 vCPUs (AMD EPYC).", "Together these used 328 vCPU-hours."]}}